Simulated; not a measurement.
{"formula": "RbPbYCl6", "space_group": "P-31c", "property": "refractive index and optical absorption", "method": {"name": "r²SCAN+rVV10 by independent particles, moved to HSE06's gap, without excitons, local fields, phonons or spin–orbit coupling", "program": "dft", "known_error": "In our tests on 54 crystals with direct gaps over 1.2 eV, it missed the refractive index measured below the gap by 3% on average, while Abbe numbers were about a quarter too high, and absorption near the edge was often only half the measured."}, "notes": ["The onsets share the error of HSE06's gap. In our tests on ten halides of Tl or Pb, HSE06 without spin–orbit coupling missed the measured gap by 0.3 eV on average, either way.", "In our tests on five halides of Tl or Pb, HSE06's gap with the coupling was 0.4 to 1.0 eV narrower than the measured one.", "Coordinates of k are in the reciprocal axes of the conventional cell.", "The remaining notes are on the crystal's structure and ground state.", "The gap of a halide in r²SCAN+rVV10 is typically 25 to 35% too narrow, by our tests.", "With spin–orbit coupling a gap in r²SCAN+rVV10 is usually too narrow, so it needn't be nearer the real one than the gap without."], "caution": "Some of these results are doubtful; see the notes after them.", "values": {"refractive_index_at_long_wavelengths": 1.74, "electronic_permittivity": 3.03, "refractive_index_at_589_nm": 1.78, "refractive_index_at_589_nm_by_polarisation": {"across c": 1.79, "along c": 1.74}, "birefringence_at_long_wavelengths": 0.046, "birefringence_at_589_nm": 0.052, "abbe_number": 29, "onset_of_direct_absorption_at_1_per_μm_eV": 5.74, "onset_above_band_gap_eV": 0.15, "onset_of_direct_absorption_at_10_per_μm_eV": 5.74, "direct_absorption_at_589_nm_per_μm": 0, "efficiency_of_an_ideal_solar_cell_0.5_μm_thick_by_direct_absorption_percent": 0.0}, "structure": {"cell": {"a": 7.298, "c": 13.123}, "sites": [["Rb", "2b", 0, 0, 0], ["Pb", "2c", "1/3", "2/3", 0.25], ["Y", "2d", "2/3", "1/3", 0.25], ["Cl", "12i", 0.0251, 0.3849, 0.6338]], "relaxed_in": "r²SCAN+rVV10", "starting_structure": "a calculated one from the Alexandria database"}, "ground_state": {"method": "r²SCAN+rVV10", "program": "dft", "energy_above_hull_meV_per_atom": 49, "magnetic_order": "none"}, "notes_on_the_results": {"notes": ["Every transition is moved up by 0.64 eV, which makes the least direct gap 5.74 eV, as in HSE06. The band gap in HSE06 is 5.59 eV, and without phonons nothing is absorbed between the two.", "The transition across r²SCAN+rVV10's least direct gap, at a point near k = (0.35, 0.28, 0.29), is allowed: its Kane energy 2|p|²/m is 1.78 eV, as a mean over polarisations (2.3 across c and 0.76 along c). Several states lie at each end, and the Kane energy is summed over those at one end.", "Up to 13 eV, the mean ε₂, smoothed by 0.1 eV, has 5 peaks, of which the lowest in energy and the most prominent are 6.2 at 5.9 eV, 5.9 at 7.3 eV, 3.2 at 9.1 eV and 2.9 at 12.3 eV.", "Spin–orbit coupling, which is left out, narrows the least direct gap by 0.98 eV, and may move the onsets by as much."]}, "run_times": {"this_property": ["HSE06 single point with band energies (18 atoms, 12 k-points, bands at 6 k-points): 25 s on 16 vCPUs (AMD EPYC).", "r²SCAN+rVV10 single point with independent-particle optics (18 atoms, 48 k-points, 190 bands, k·p interpolation between the k-points): 2.0 min on 4 vCPUs (Intel Xeon).", "r²SCAN+rVV10 single point with independent-particle optics (18 atoms, 48 k-points, 1 k-point for the optics, 66 empty bands): 77 s on 4 vCPUs (Intel Xeon).", "Together these used 20 vCPU-minutes."]}}